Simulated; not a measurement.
{"formula": "BaSr3Cl8", "space_group": "I4/mmm", "property": "electric field gradients and quadrupole couplings", "method": {"name": "r²SCAN+rVV10", "program": "dft", "known_error": "In our tests on 74 crystals, 83 quadrupole couplings of various elements lay typically 10% from the measured ones, and within 25% four times in five, though small ones can be far off."}, "notes": ["The gradients are for atoms at rest. Vzz is the tensor's principal value of largest size. A coupling is the size of eQVzz/h, for the isotope's tabulated quadrupole moment Q (Stone, IAEA, INDC(NDS)-0833, 2021). A site's number counts its element's sites in the structure's order.", "The remaining notes are on the crystal's structure and ground state.", "The gap of a halide in r²SCAN+rVV10 is typically 25 to 35% too narrow, by our tests."], "values": {"sites": {"Ba": {"Vzz_1e21_V_per_m2": 0.0}, "Sr1": {"Vzz_1e21_V_per_m2": -0.81, "asymmetry": 0.0, "isotope": "87Sr", "quadrupole_coupling_size_MHz": 5.95, "highest_NQR_line_MHz": 0.991}, "Sr2": {"Vzz_1e21_V_per_m2": 0.43, "asymmetry": 0.0, "isotope": "87Sr", "quadrupole_coupling_size_MHz": 3.14, "highest_NQR_line_MHz": 0.523}, "Cl": {"Vzz_1e21_V_per_m2": -1.02, "asymmetry": 0.18, "Vzz_axis": "towards a neighbouring Ba", "isotope": "35Cl", "quadrupole_coupling_size_MHz": 2.01, "highest_NQR_line_MHz": 1.01}}}, "structure": {"cell": {"a": 7.039, "c": 14.068}, "sites": [["Ba", "2a", 0, 0, 0], ["Sr", "2b", 0, 0, 0.5], ["Sr", "4d", 0, 0.5, 0.25], ["Cl", "16m", 0.2443, 0.2443, 0.3724]], "relaxed_in": "r²SCAN+rVV10", "starting_structure": "a calculated one from the Alexandria database"}, "ground_state": {"method": "r²SCAN+rVV10", "program": "dft", "energy_above_hull_meV_per_atom": 18, "magnetic_order": "none"}, "notes_on_the_results": {"notes": ["By Löwdin's projections, Cl's p orbital along the axis of Vzz holds 1.83 electrons, and the two across it 1.83 each on average. These counts move charge from anions to cations, so they compare only between sites with like neighbours, and to about 0.03 electron. In our tests an imbalance of under 0.2 electron followed the gradient poorly.", "At Ba, Vzz is under 0.005 in size, and is counted as zero."]}, "run_times": {"this_property": ["r²SCAN+rVV10 single point with electric field gradients (12 atoms, 147 k-points): 29 s on 4 vCPUs (Intel Xeon).", "r²SCAN+rVV10 single point (12 atoms, 147 k-points): 37 s on 4 vCPUs (Intel Xeon).", "Together these used 4.4 vCPU-minutes."]}}